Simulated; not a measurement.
{"formula": "Nb3CrRu2", "space_group": "P4/mmm", "property": "magnetic ground state among collinear orders", "method": {"name": "r²SCAN", "program": "dft", "known_error": "On metals of V to Ni other than oxides and halides in our tests, it told rightly whether a magnet has a net moment or is an antiferromagnet in 82 of 96, made strong magnets' net moments 14% too large on average, and gave moments to 13 of 22 that have no magnetic order. Its competing phases and elements may have used any of our builds. Put on one zero, their energies agreed within 0.13 meV per atom in nine of ten, but about one magnetic run in fifty ended in another state."}, "notes": ["r²SCAN puts the magnetic metals Cr, Fe and Co too low in energy beside many of their compounds, so one that has been made can seem unstable, most of all where that element is among its competing phases."], "structure": {"cell": {"a": 3.124, "c": 9.463}, "sites": [["Nb", "1a", 0, 0, 0], ["Nb", "2g", 0, 0, 0.3434], ["Cr", "1d", 0.5, 0.5, 0.5], ["Ru", "2h", 0.5, 0.5, 0.1666]], "relaxed_in": "r²SCAN", "starting_structure": "a guess, made by putting other elements into a known structure and scaling its cell"}, "values": {"magnetic_order": "none", "kind_of_order_is_decided_in_this_method": true, "net_moment_μB_per_formula_unit": 0.0}, "ground_state": {"method": "r²SCAN", "program": "dft", "energy_above_hull_meV_per_atom": 58}, "notes_on_the_results": {"notes": ["No lower state came from starting with parallel or opposed spins."]}}